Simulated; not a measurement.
{"formula": "Co8Rh2Pt", "space_group": "C2/m", "property": "relaxed structure and formation energy", "method": {"name": "r²SCAN", "program": "dft", "known_error": "On magnetic metals in our tests, it missed measured formation enthalpies by 0.08 eV per atom and volumes by 2% on average. Its competing phases and elements may have used any of our builds. Put on one zero, their energies agreed within 0.13 meV per atom in nine of ten, but about one magnetic run in fifty ended in another state."}, "notes": ["A learned potential took the relaxation's first steps, and DFT finished it. No distortion of lower symmetry was looked for, except any that an order of spins or orbitals brings, so the crystal may be unstable against one.", "The values with spin–orbit coupling rest on a further run, with no atom moved and the spins started along c. All the others leave it out.", "The hull is built from a list of measured and predicted phases of these elements, in the same method. Most of those were relaxed by a learned potential and then loosely by DFT, which in a few left the potential's cell as it was.", "In our tests the cohesive energies of 22 transition metals missed by 0.4 eV per atom on average, and a compound carries its elements' errors in proportion.", "The states at the Fermi level are averaged over about 0.1 eV.", "A label such as Co1 counts that element's sites, in the structure's order.", "The formation energy is relative to ferromagnetic fcc Co (lower in r²SCAN than its usual form), fcc Rh and fcc Pt.", "Our list of phases has no other structure of this formula, so none was compared.", "r²SCAN puts the magnetic metals Cr, Fe and Co too low in energy beside many of their compounds, so one that has been made can seem unstable, most of all where that element is among its competing phases. In our tests, the formation energies of CoSb, Co₂P, Zr₂Co, HfCo₂, FeGe, FeSi and Cr₃Si lay about 0.1 to 0.2 eV per atom above measured ones, but those of Pt's alloys with Cr or Fe (CrPt₃, FePt, FePt₃ and Fe₃Pt) lay about as far below.", "The magnetic orders were compared without spin–orbit coupling, which is strong on Rh, and can change which is lowest.", "r²SCAN can give a metal moments that are too large, or that the real one lacks, and can choose the wrong order."], "values": {"formation_energy_eV_per_atom": -0.013, "energy_above_hull_meV_per_atom": 41, "cohesive_energy_eV_per_atom": 4.96, "band_gap_eV": 0.0, "states_at_fermi_level_per_eV_per_atom": 0.77, "unenhanced_sommerfeld_coefficient_mJ_per_K2_per_mol_of_atoms": 1.82, "density_g_per_cm3": 10.94, "volume_Å3_per_atom": 12.03, "magnetic_order": "ferromagnetic", "kind_of_order_is_decided_in_this_method": true, "net_moment_μB_per_formula_unit": 17.78, "formation_energy_with_spin_orbit_eV_per_atom": -0.011, "band_gap_with_spin_orbit_eV": 0.0, "states_at_fermi_level_with_spin_orbit_per_eV_per_atom": 0.79, "dimensions_of_bonding": 3, "is_polar": false, "nearest_neighbours_Å": {"Co–Co": 2.47, "Co–Rh": 2.53, "Co–Pt": 2.57}, "neighbours": {"Co1": "8 Co at 2.47 to 2.64 Å, 3 Rh (2 at 2.57 and 1 at 2.67 Å) and 1 Pt at 2.59 Å [cuboctahedron]", "Co2": "8 Co (1 at 2.54, 5 at 2.56 and 2 at 2.59 Å), 3 Rh (1 at 2.54 and 2 at 2.55 Å) and 1 Pt at 2.57 Å [cuboctahedron]", "Co3": "7 Co at 2.54 to 2.64 Å, 3 Rh (2 at 2.55 and 1 at 2.61 Å) and 2 Pt at 2.58 Å [cuboctahedron]", "Co4": "9 Co at 2.47 to 2.62 Å, 1 Rh at 2.53 Å and 2 Pt at 2.61 Å [cuboctahedron]", "Rh": "10 Co at 2.53 to 2.67 Å and 2 Rh at 2.66 Å [cuboctahedron]", "Pt": "12 Co at 2.57 to 2.61 Å [cuboctahedron]"}, "shortest_distances_of_other_pairs_Å": {"Rh–Pt": 3.62, "Pt–Pt": 3.64}, "lowest_mixture_of_other_formulas": [{"formula": "Co7Rh6", "space_group": "R-3m", "share_of_atoms": 0.394, "formation_energy_eV_per_atom": -0.029, "structure_is_from": "our own calculations"}, {"formula": "Co3Pt", "space_group": "P6_3/mmc", "share_of_atoms": 0.364, "formation_energy_eV_per_atom": -0.117, "structure_is_from": "the Materials Project"}, {"formula": "Co", "share_of_atoms": 0.242}], "energy_above_that_mixture_meV_per_atom": 41}, "structure": {"cell": {"a": 13.078, "b": 3.637, "c": 5.792, "beta": 106.04}, "sites": [["Co", "4i", 0.0875, 0, 0.4586], ["Co", "4i", 0.1818, 0, 0.9093], ["Co", "4i", 0.3614, 0, 0.8203], ["Co", "4i", 0.4566, 0, 0.282], ["Rh", "4i", 0.2749, 0, 0.3568], ["Pt", "2a", 0, 0, 0]], "relaxed_in": "r²SCAN", "before_relaxation": {"source": "a calculated one from the Alexandria database", "space_group": "C2/m", "cell": {"a": 13.128, "b": 3.666, "c": 5.761, "beta": 105.33}, "sites": [["Co", "4i", 0.0869, 0, 0.4599], ["Co", "4i", 0.1821, 0, 0.909], ["Co", "4i", 0.3616, 0, 0.8241], ["Co", "4i", 0.4572, 0, 0.2821], ["Rh", "4i", 0.2749, 0, 0.3582], ["Pt", "2a", 0, 0, 0]]}}, "run_times": {"relaxation_and_ground_state": ["The learned potential PET-OMat, first guess at the structure, which DFT may not use (11 atoms): 8 s on 4 vCPUs (AMD EPYC).", "r²SCAN single point, 2 runs (11 atoms): 24 s (405 k-points, light settings) and 29 s (80 k-points, spin-polarised) on 4 vCPUs (Intel Xeon).", "r²SCAN single point, 54 runs (spin-polarised): from 12 s (11 atoms, 405 k-points, light settings) to 86 s (22 atoms, 240 k-points, light settings) on 16 vCPUs, summing to 26 min.", "r²SCAN relaxation, 6 runs (spin-polarised): from 31 s (11 atoms, 336 k-points, 6 steps) to 4.5 min (44 atoms, 72 k-points, 8 steps) on 16 vCPUs, summing to 8.0 min.", "r²SCAN single point with band energies, 2 runs (11 atoms, 768 k-points, spin-polarised): 40 s (bands at 251 k-points) and 44 s (bands at 250 k-points) on 16 vCPUs (AMD EPYC).", "r²SCAN single point with density of states (11 atoms, 196 k-points, 1,568-point k-mesh for the density of states, spin-polarised): 21 s on 16 vCPUs (AMD EPYC).", "r²SCAN+SOC single point with density of states (11 atoms, 196 k-points, 1,568-point k-mesh for the density of states): 88 s on 16 vCPUs (AMD EPYC).", "Together these used 10 vCPU-hours."]}}